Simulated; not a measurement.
{"material": "amorphous As₄₂Se₅₈", "family": "infrared chalcogenide glasses", "design": {"base": "As", "second": "Se", "second_percent": 58, "third": null, "third_percent": 0, "fourth": null, "fourth_percent": 0}, "nominal_atomic_percent": {"As": 42.0, "Se": 58.0}, "method": "One cell of this glass, which learned potentials quenched from the melt and DFT then relaxed. One cell's values scatter about the glass's. The melts were cooled under a load, which was chosen to bring six trial glasses near their measured densities. So fast a quench leaves more disorder than a real glass has, and the composition may really crystallise or unmix. VASP then calculated the cells in r²SCAN+rVV10 at one k-point, without spin. A cell counts as relaxed if no force is over 0.15 eV/Å. A learned potential proposes how the ions follow a strain or a field, and directions in which it slides are pinned. That can leave one cell's modulus a fifth too high. The moduli are Voigt's averages, an upper bound. Neighbours are counted within 0.4 Å of the sum of their covalent radii but not across four-membered rings, and their means are over the atoms. The mean bond length averages each kind of bond's median. The formation energy is from the elements' crystals and molecules, whose runs had their own cutoff and k-meshes, with no correction. The electrons' responses are plain r²SCAN's. The spectrum is of independent electrons on a finer mesh, with the empty bands raised by HSE06's shift. Tauc's line is fitted where α is 100,000 to 400,000 per cm. The index is at 1550 nm, from that spectrum alone. The index leaves out the defects' absorption, below the Tauc gap or under 0.25 eV in r²SCAN. A nearly gapless cell's index can be a fifth from the others'.", "check_against_measurements": {"summary": "Against measurements on chalcogenide films and glasses, this method's mean error, and its root-mean-square error in a change, were: density 3% low and 4% (32 cases, and 1 with no value); Young's modulus 14% low and 20% (32 cases); index 7% high and 11% (18 cases); dielectric constant κ 4% high and 24% (8 cases, and 2 with no value); Tauc gap 22% low and 29% (27 cases). Over amorphous materials of all sorts, they were 1% high and 2% for 50 bond lengths, and 1% high and 13% for 53 coordination numbers. Between like materials the Tauc gap did no better than predicting no change. There were too few cases to judge dielectric constant κ. No formation energy or thermal conductivity was compared.", "properties": {"density": {"bar": "met", "least_change_taken_as_resolved": "10%"}, "Young's modulus": {"bar": "missed, with an error in a change of 20%, against a bar of 13% and 44% for predicting no change", "least_change_taken_as_resolved": "22%"}, "refractive index": {"bar": "missed, with an error in a change of 11%, against a bar of 3.5% and 22% for predicting no change", "least_change_taken_as_resolved": "13%"}, "mean bond length": {"bar": "missed, with an error in a change of 2.7% among films, against a bar of 2% and 22% for predicting no change", "least_change_taken_as_resolved": "4%"}, "mean coordination number": {"bar": "missed, with an error in a change of 13% (15% among films), against a bar of 10% and 69% for predicting no change", "least_change_taken_as_resolved": "17%"}}, "failed": {"Tauc gap, between like materials": "an error in a change of 29%, against a bar of 9% and 24% for predicting no change"}}, "atoms_in_the_cell": {"As": 42, "Se": 58}, "density_g_per_cm3": 4.405, "youngs_modulus_gpa": 14.541, "mean_coordination": 2.42, "mean_bond_length_angstrom": 2.431, "formation_energy_ev_per_atom": -0.041, "refractive_index": 2.83, "tauc_gap_ev": 1.621, "bulk_modulus_gpa": 12.265, "shear_modulus_gpa": 5.583, "hse06_gap_between_levels_at_gamma_ev": 1.727, "failures": ["It gave no response to a field. The electrons didn't reach self-consistency."], "structure_from_the_learned_potential": {"cubic_cell_side_angstrom": 14.3, "positions_angstrom": {"As": [[5.2, 8.173, 13.114], [2.841, 9.564, 6.905], [13.785, 2.296, 13.661], [3.629, 4.761, 7.672], [11.755, 5.918, 5.822], [4.448, 3.664, 13.778], [10.13, 9.813, 7.476], [12.72, 13.363, 10.021], [7.743, 0.979, 0.783], [3.46, 7.695, 9.871], [10.127, 0.359, 0.215], [4.35, 11.973, 13.258], [5.437, 2.904, 10.424], [9.772, 3.264, 7.112], [2.801, 1.025, 4.898], [1.115, 6.713, 13.887], [2.173, 6.36, 2.832], [7.707, 4.82, 0.946], [1.412, 6.299, 9.474], [12.973, 7.495, 11.659], [0.232, 7.413, 4.08], [7.478, 7.409, 12.413], [13.761, 9.875, 9.358], [0.796, 12.22, 0.89], [4.314, 9.297, 3.748], [2.339, 1.171, 1.553], [5.266, 2.982, 3.591], [12.334, 13.854, 2.699], [1.288, 13.956, 7.699], [7.639, 10.852, 11.035], [13.206, 6.52, 0.929], [11.513, 11.172, 0.35], [10.77, 7.901, 4.751], [12.708, 2.887, 10.56], [10.166, 3.558, 13.041], [13.237, 1.509, 7.491], [6.464, 2.83, 6.95], [5.072, 13.844, 10.596], [12.089, 9.657, 5.949], [8.411, 12.869, 8.259], [7.058, 8.301, 1.578], [7.276, 11.719, 1.179]], "Se": [[11.254, 11.719, 2.694], [9.064, 7.895, 6.456], [4.943, 10.129, 5.873], [2.533, 4.196, 9.78], [9.173, 11.655, 6.297], [3.971, 6.498, 11.886], [4.817, 11.363, 1.201], [11.868, 9.469, 10.823], [7.659, 13.66, 2.587], [0.614, 8.634, 12.563], [3.627, 1.477, 11.111], [11.668, 13.977, 5.024], [13.281, 8.468, 2.316], [9.726, 12.452, 13.633], [13.358, 8.323, 7.549], [2.278, 1.787, 7.14], [4.972, 6.624, 8.358], [0.151, 3.893, 11.945], [0.96, 3.128, 1.061], [1.497, 11.075, 5.609], [6.235, 13.371, 12.736], [8.318, 6.481, 2.615], [11.626, 7.386, 13.653], [9.876, 4.613, 5.092], [2.828, 3.274, 4.031], [1.646, 6.036, 7.107], [2.981, 11.015, 8.817], [1.843, 14.034, 13.974], [6.248, 4.49, 5.221], [3.534, 13.128, 7.953], [12.238, 1.958, 5.357], [11.927, 3.458, 0.396], [13.409, 5.243, 4.185], [8.029, 8.52, 10.389], [8.383, 1.568, 6.129], [6.788, 0.997, 9.758], [6.514, 3.341, 12.584], [11.332, 0.535, 8.651], [7.901, 4.235, 8.343], [10.949, 4.481, 10.957], [5.313, 5.191, 1.185], [0.345, 13.214, 3.048], [3.876, 6.988, 4.379], [13.122, 12.803, 13.943], [6.564, 11.447, 8.967], [8.449, 8.951, 14.009], [13.249, 3.746, 8.376], [8.293, 2.844, 2.309], [10.138, 1.273, 12.292], [12.942, 11.813, 8.192], [0.64, 0.116, 10.005], [5.212, 0.846, 4.847], [4.903, 10.069, 11.718], [4.555, 1.586, 0.695], [2.474, 7.988, 1.101], [7.847, 10.138, 2.957], [9.668, 12.1, 10.13], [1.998, 10.1, 3.53]]}}, "structure_relaxed_by_dft": {"cubic_cell_side_angstrom": 14.281, "positions_angstrom": {"As": [[5.186, 8.1, 13.087], [2.744, 9.648, 6.84], [13.892, 2.343, 13.491], [3.648, 4.82, 7.53], [11.755, 5.957, 5.874], [4.472, 3.64, 13.815], [10.071, 9.796, 7.505], [12.712, 13.39, 10.031], [7.875, 0.96, 0.743], [3.545, 7.739, 9.742], [10.226, 0.302, 0.097], [4.433, 12.007, 13.211], [5.404, 2.937, 10.425], [9.642, 3.325, 7.25], [2.905, 0.999, 4.971], [1.04, 6.652, 13.928], [2.175, 6.291, 2.878], [7.765, 4.718, 0.955], [1.444, 6.37, 9.375], [12.841, 7.473, 11.717], [0.235, 7.342, 4.162], [7.492, 7.391, 12.37], [13.717, 9.898, 9.412], [0.723, 12.219, 0.979], [4.28, 9.314, 3.733], [2.36, 1.11, 1.514], [5.372, 2.892, 3.462], [12.213, 13.775, 2.748], [1.371, 13.962, 7.745], [7.625, 10.825, 11.003], [13.1, 6.441, 1.028], [11.465, 11.075, 0.383], [10.742, 7.923, 4.759], [12.741, 2.947, 10.497], [10.175, 3.484, 12.954], [13.185, 1.513, 7.353], [6.343, 2.803, 6.857], [5.083, 13.87, 10.745], [12.038, 9.718, 5.971], [8.386, 12.884, 8.241], [7.09, 8.22, 1.56], [7.221, 11.673, 1.17]], "Se": [[11.336, 11.542, 2.758], [9.067, 7.829, 6.512], [4.925, 10.13, 5.838], [2.577, 4.262, 9.654], [9.141, 11.643, 6.283], [3.954, 6.491, 11.767], [4.723, 11.341, 1.172], [11.788, 9.481, 10.851], [7.698, 13.636, 2.541], [0.499, 8.578, 12.634], [3.635, 1.517, 11.25], [11.514, 13.92, 5.05], [13.281, 8.429, 2.38], [9.674, 12.359, 13.622], [13.408, 8.409, 7.533], [2.442, 1.793, 7.214], [5.027, 6.696, 8.212], [0.144, 4.087, 11.877], [1.0, 3.084, 1.03], [1.539, 11.267, 5.556], [6.427, 13.309, 12.772], [8.545, 6.444, 2.462], [11.517, 7.306, 13.75], [9.812, 4.7, 5.227], [2.921, 3.176, 3.916], [1.655, 6.084, 7.014], [2.923, 10.951, 8.861], [1.812, 13.939, 13.927], [6.285, 4.457, 5.096], [3.571, 13.085, 8.094], [11.902, 1.962, 5.351], [11.969, 3.356, 0.304], [13.38, 5.177, 4.228], [7.964, 8.496, 10.312], [8.346, 1.603, 6.172], [6.717, 1.025, 9.716], [6.522, 3.481, 12.549], [11.354, 0.594, 8.662], [7.683, 4.252, 8.362], [10.884, 4.445, 10.873], [5.353, 5.108, 1.295], [0.321, 13.374, 3.077], [3.919, 6.978, 4.347], [13.031, 12.765, 13.987], [6.495, 11.501, 8.982], [8.344, 9.045, 13.929], [13.291, 3.746, 8.302], [8.435, 2.782, 2.322], [10.086, 1.209, 12.147], [12.932, 11.829, 8.214], [0.632, 0.184, 10.007], [5.3, 0.776, 4.826], [4.826, 10.02, 11.736], [4.604, 1.507, 0.649], [2.429, 7.945, 1.158], [7.821, 10.077, 2.94], [9.633, 12.081, 10.112], [1.905, 10.074, 3.56]]}}, "run_times": ["melt and quench on a learned NEP in LAMMPS, and an anneal on PET-MAD-S 1.6, 6 runs (100 atoms): 888 to 1,124 s each on 4 vCPUs (AMD EPYC).", "r²SCAN+rVV10 relaxation in VASP, 6 runs (100 atoms): 421 to 1,411 s each on 16 vCPUs (AMD EPYC, Intel Xeon).", "r²SCAN response to a field in VASP, 3 runs (100 atoms): 1,342 to 3,246 s each on 16 vCPUs (AMD EPYC).", "r²SCAN+rVV10 force constants in VASP, 3 runs (100 atoms): 529 to 800 s each on 16 vCPUs (AMD EPYC).", "r²SCAN+rVV10 elastic constants in VASP, 6 runs (100 atoms): 658 to 984 s each on 16 vCPUs (AMD EPYC, Intel Xeon).", "HSE06 levels in VASP, 4 runs (100 atoms): 150 to 220 s each on 16 vCPUs (AMD EPYC).", "r²SCAN optical spectrum in VASP, 4 runs (100 atoms): 362 to 926 s each on 16 vCPUs (AMD EPYC, Intel Xeon).", "r²SCAN response to a field in VASP, with no result: 5,145 s on 16 vCPUs (AMD EPYC)."]}